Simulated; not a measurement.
{"film": "NiAl", "face": "NiAl(110)", "precursor": "Ni(PF3)4", "co_reactants": ["AlI3", "H2"], "about": "A calculated cycle of thermal atomic layer deposition (ALD), in growth on one face of the film itself, so it says nothing of nucleation on another material. Its values are calculated, and use a measurement only where they say so. The precursor and the process may never have been tried, and volatility wasn't calculated. * marks an adsorbed species, (g) a gas and (s) a solid. Formulas show which atoms are joined, and no multiple bonds.", "caveat": "In rev-vdW-DF2's tests of this slab with Cl, CO and an adatom, a finer k-mesh than the energies' moved an energy of adsorption by up to 0.02 eV (1.2%), a wider cell (where the site was the same) by 0.01 eV (1.1%), and more held layers by 0.04 eV (2.9%), where the percentages are of those energies' mean size.", "series": ["Thermal ALD on NiAl(110) with AlI3 and then H2, in which the metal's precursor changes", "Thermal ALD on NiAl(110) from Ni(PF3)4, in which the co-reactant changes", "Thermal ALD from Ni(PF3)4 and AlI3 and then H2, in which the film or its face changes"], "conditions": "Ni(PF3)4 at 10 Pa for 2 s, then AlI3 at 100 Pa for 10 s, then H2 at 100 Pa for 10 s, each followed by 5 s in vacuum. Single AlI3 units are in equilibrium with larger molecules, which are taken to land as such units with no barrier.", "method": {"slab": "The slab was cut from the crystal at rev-vdW-DF2's lattice (a = 2.881 Å), and is 6.2 Å thick, with its lowest 50% of atoms held and Al and Ni outermost. In rev-vdW-DF2 it had the lowest surface energy of 8 endings of 5 low-index faces that aren't polar, each in its smallest cell, at chemical potentials midway between those of the film's equilibria with its two neighbouring solids.", "dft": "Plane-wave PAW DFT in our DFT code. Each adsorbed fragment and each step was calculated alone on a slab about 11 to 14 Å wide. Learned potentials proposed poses and paths, and rev-vdW-DF2 gave the structures and the adsorbates' harmonic vibrations. r²SCAN+rVV10, optB88-vdW and RPBE are single points on those. optB88-vdW is close kin to rev-vdW-DF2, so their agreement shows little. RPBE has no dispersion, and can leave a molecule unbound on those structures, which acts as a false barrier to its landing, so its kinetics means little for bulky precursors.", "network": "The steps were listed by rule: the loss of each ligand, the scissions of small fragments, chosen transfers of H and of ligands, and the ways to volatile products. A step outside that list may be faster. A metal complex or silane that any of our cycles doses is taken only in the pose in which it lands, even where a step makes it on the face. Some have a form that is lower by 0.2 to about 2 eV, so such a step can be far too slow. The co-reactant by itself runs on all this cycle's steps, which depend on the precursor's ligands, so its own deposit, and whether growth counts as self-limited, can differ greatly between cycles on one face.", "rates": "Harmonic transition-state theory, on the adsorbates' own modes less a saddle's lowest, with those under 50 cm⁻¹ raised to that, and ideal gases with their full entropy. There's no tunnelling, and equivalent paths count once. Diffusion and a molecule's landing in its adsorbed state are assumed to have no barrier. An atom joins or leaves a solid, with no barrier, as a bare adatom. On a flat face a lone one usually lies well above the solid, so the last ligand may leave more easily at a real step or island. A metal atom can also do so with one of the face's O, as at a kink, and in a further run with one halogen. Either can give etching, which may or may not be real. Where DFT's layers of a compound film's own elements, or of Al or Zn, gather into islands, atoms also pass straight between those and the solids, which can speed etching as well as growth, though a step's values are a lone adatom's. Other atoms first have to leave theirs.", "simulation": "Our own mean-field rate equations, with 15 sites a nm² and nothing fitted to measurements, ran from the clean face for up to 100 cycles. Residues can go on building up for thousands, so even a growth that isn't marked as still changing may later fall, or stop. By-products never return, one with a metal, Si or B but no C or H leaves no faster than its vapour pressure in that functional allows (where it isn't also a reactant, and the calculated solids and 100 Pa of O2 can make it up; RPBE's is often many powers of ten above the others', and can give false etching), and the face keeps its structure. In a cycle, residues stay on top and block the face, and a solid that their chemical potentials favour is only noted. The precursor was also run by itself, on the steps that all its cycles on this face share, and once more with its metal's carbides, nitrides, oxides and phosphides free to grow and one atomic layer of the film within reach. Any carbon of its own can also become graphite, with no barrier, in a third such run, and in no other. In those three its own O, and its N except on a nitride, are crowded as its other fragments are. No other solid has a surface of its own, so the model can miss the growth of an oxide that ends a real window. The cycles ended sooner only where they repeated exactly, or were very slow to integrate. Any others are marked as still changing if their deposit varied by over 5% plus 0.005 atoms a nm² in the last 30, unless they swing. A swing's mean can depend on the time steps. The metal and each calculated compound of the film's two elements can grow, with no barrier to nucleation or to mixing, though a bare metal atom reaches a compound only through its pure solid, and one atomic layer of the earlier film can react in each cycle, or in the whole of a reactant's run by itself. Many windows rest on that depth. Bare foreign adatoms that are under 1e-20 a site name no solid, unless the face also holds islands of them, or bare carbon chains.", "crowding": "A fragment's binding weakens as in DFT's layers of it, or of one with the same two or more atoms other than H, and steeply beyond the densest, which a small cell can make too sharp for a large ligand. Any other, and NH3, is raised by the layer's spreading pressure times its van der Waals footprint, and if it's volatile by at most its binding. Any attraction in DFT's layers is left out, unless single atoms gather into islands. A gas with a calculated vapour pressure counts as volatile above 1e-4 Pa, a sharp switch that can itself start or stop the growth. Only this cycle's own layers lend their curves, so another cycle on this face may crowd the same fragment differently. A molecule that may lie on top of the layer takes almost no room, so one that evaporates slowly can pile up past a layer. A metal complex's saddle is raised as its reactants are, and any other by the mean of its two sides. There are no hydrogen bonds between unlike species, so NH3 and H2O are hindered too much. In 5678 of our rev-vdW-DF2 calculations of a fragment or a saddle in a layer of another, made after this rule was chosen, the mean rise was 0.52 eV, and 0.80 eV by this rule, whose mean error was 0.50 eV (77% of the rises' mean size). 40% of those layers were of O, CO, Cl or F, and 75% on pure metals. A full layer can jam, since a step's products need their whole size in it, which can give a false lack of growth. Growth can be very sensitive to those sizes: making one residue 7% smaller cut one cycle's a hundredfold, and giving fragments that differ only in H their own sizes, in place of one, moved some onsets by over 200 K, in several functionals alike. The model also assumes that H crowds only H, that bare metal atoms crowd only each other, that a co-reactant's own O, N, halogen, Si, B, Al or Zn species crowd only each other (but for O beside a halide or oxide precursor), and that all the rest crowd each other. In DFT's layers those groups do crowd each other. The assumption stands in for a real layer's defects and for reactions on top of it, so the groups' amounts can add up to more than a real face holds. One further run has a single group."}, "checks_against_measurements": ["This model missed our pass mark against published processes (70% of each outcome right, and temperatures within 50 K, better than guessing their median and 75% in order). So did an earlier version, whose cases guided its changes. It ran at its own doses, on flat faces, and is fitted to no case, but wasn't built blind to any. Growth counted, self-limited or not, at any temperature that the paper tried, unless one foreign solid stayed favoured. The figures are rev-vdW-DF2's. Its new cases are too few for a pass. Of 6 processes that grew the metal, it grew it in 3, but all of those are just old cases with one more dose. In 6 that grew an oxide or a nitride, it grew no metal, but nothing else either. For 7 precursors, its temperatures of decomposition were a mean 219 K from the published ones (42% of the absolute temperature; +162 K with its sign), or 120 K (23%; +40 K) if their carbon can become graphite, against 85 K for guessing their median. Many of the published ones are only upper bounds, and one is disputed. On the old cases, which are no test of the changes, it grew the metal in 19 of the 24 that did (RPBE in 4, and rev-vdW-DF2 in 2 if every adsorbate crowds every other), and wrongly in 3 of the 11 that didn't. It was off by 78 K (16%; +58 K) in 18 lowest reported temperatures of growth, against 47 K for guessing, and by 267 K (50%; +255 K) in 8 of decomposition, or 126 K (24%; +37 K) with graphite, against 86 K. Temperatures outside 50 to 650 °C count as those ends, and without graphite 9 of the 15 precursors didn't decompose below 650 °C. Most of the processes that grew the metal burn the ligands of Ru, Rh or Ir, and none confirms the model's growth from a chloride, or of a silicide or an aluminide.", "Against the tabulated enthalpies of 26 whole reactions of 12 precursors (halides, carbonyls and RuO₄), for each molecule of precursor, the mean absolute error was 1.57 eV (47% of the mean size) in rev-vdW-DF2, 1.59 (47%) in r²SCAN+rVV10, 1.94 (57%) in optB88-vdW and 1.76 (52%) in RPBE. Every one was too far uphill in every method, so the methods' spread doesn't show this error. VASP repeated three of them in all but RPBE, and was a further 0.05 to 0.36 eV uphill (2% to 13% of the error). In rev-vdW-DF2, 93 differences between them of over 0.3 eV (5.1 on average) were 15% off, and 95% had the right sign. So rev-vdW-DF2 missed our pass mark (0.5 eV and 15%). For 3 that burn two precursors' ligands, the mean absolute error was 5.53 eV (8.9% of the mean size) in rev-vdW-DF2, 4.46 (7.1%) in r²SCAN+rVV10, 5.67 (9.1%) in optB88-vdW and 4.88 (7.8%) in RPBE. So rev-vdW-DF2 missed our pass mark (the same).", "Against 15 barriers of small molecules on Ru, Rh, Ir and NiAl, derived from measurements (three are those of functionals that match molecular beams, one of them RPBE), the mean absolute error was 0.41 eV (46% of the mean size) in rev-vdW-DF2, 0.50 (55%) in r²SCAN+rVV10, 0.35 (39%) in optB88-vdW and 0.16 (18%) in RPBE. On average rev-vdW-DF2 put the 7 from the gas 0.56 eV (77%) too low, the 5 splittings on the surface 0.29 eV (31%) too low and the 3 recombinations 0.28 eV (22%) too high. In rev-vdW-DF2, 29 differences between them of over 0.2 eV (0.87 on average) were 58% off, and 86% had the right sign. So rev-vdW-DF2 missed our pass mark (0.2 eV and 25%, with differences under 50% off and 85% right in sign). RPBE met it. Trends between faces are barely tested. No measured case had a halogen, a precursor or a large ligand, or was on Mo or a silicide.", "Against 9 binding energies of H, O and small molecules on Ru, Rh and Ir, derived from measurements, the mean absolute error was 0.33 eV (29% of the mean size) in rev-vdW-DF2, 0.49 (43%) in r²SCAN+rVV10, 0.33 (29%) in optB88-vdW and 0.29 (25%) in RPBE. In rev-vdW-DF2, all of them were too strong. RPBE's error is mostly that of NH₃ and two alkanes, which it binds too weakly or not at all. In rev-vdW-DF2, 7 differences between them of over 0.2 eV (0.61 on average) were 25% off, and 100% had the right sign. So rev-vdW-DF2 missed our pass mark (0.2 eV and 25%, with differences under 50% off and 85% right in sign). Trends between faces are barely tested. No measured case had a halogen, a precursor or a large ligand, or was on Mo or a compound."], "this_network": {"fragments": 41, "steps": {"with a saddle": 40, "with no saddle on their lowest proposed path": 3, "with an estimated top": 1, "dropped, since a fragment of theirs falls apart by itself": 2}, "layers": 8}, "how_steps_are_given": "Each functional's list is the reaction energy and the barrier (electronic, in eV), and log10 of the rate constant per second at 200, 300 and 400 °C. All are for the bare face, and count from reactants that lie apart, so crowding changes them. A rate is the constant times each reactant's coverage, and a landing's is for one site at its dose's pressure. The bonds and the prefactor are rev-vdW-DF2's, and the prefactor goes with the electronic barrier at 300 °C. The lists of fastest steps rank only scissions, chosen transfers and desorption, and not additions or most other reverse steps, which may be faster.", "cycle": {"simulation": "rev-vdW-DF2's at 400 °C", "outcome": "no growth of NiAl", "route": "A closed route for one unit of film, which doesn't run at any useful rate. It's pieced together from the commonest steps in any of that simulation's cycles, with a preference for taking up a co-reactant and for ordinary by-products.", "net": {"reaction": "Ni(PF3)4(g) + 1/2 [AlI3]2(g) + 3/2 H2(g) → NiAl(s) + 4 PF3(g) + 3 HI(g)", "electronic energy, and free energy at 200, 300 and 400 °C with each gas at 1 bar, in eV": {"rev-vdW-DF2": [3.81, 0.43, -0.2, -0.82], "r²SCAN+rVV10": [4.71, 1.33, 0.7, 0.08], "optB88-vdW": [4.05, 0.67, 0.04, -0.58], "RPBE": [3.18, -0.21, -0.84, -1.45]}, "agreement": "The functionals disagree on the sign at 300 °C, where they differ by up to 1.54 eV, or 346% of its mean size.", "by_other_methods": {"about": "Enthalpy at 298 K, partly from measurement. The gases and the solid's free atoms are in each method, in Gaussians, with rev-vdW-DF2's vibrations. The atoms condense by their elements' measured enthalpies of sublimation (CRC Handbook, 2000), and a compound forms from its elements in rev-vdW-DF2. It has no spin–orbit coupling, whose lowering of a heavy atom would put deposition further downhill. No rate or simulation uses it. Against the tabulated enthalpies of 12 reductions of gaseous halides and oxides by H₂, the mean absolute error was 0.46 eV (20% of the mean size) in ωB97M-V, 0.55 (23%) in ωB97M(2) and 0.35 (15%) in CCSD(T). So ωB97M-V missed our pass mark (0.5 eV and 15%). On the 26 reactions by which the slabs' methods were checked, the mean absolute error was 0.72 eV (21% of the mean size) in ωB97M-V, 0.85 (25%) in ωB97M(2) and 0.32 (9.4%) in CCSD(T). On the 3 that burn ligands, the mean absolute error was 1.68 eV (2.7% of the mean size) in ωB97M-V, 1.68 (2.7%) in ωB97M(2) and 0.32 (2.1%) in CCSD(T) (on the 1 that gave a value). No scored case had Rh or Ir. The double hybrid ωB97M(2) can break down on Ni and Co complexes: it gives 4.0 eV for Ni(CO)4 → Ni + 4 CO, over twice CCSD(T)'s 1.9. No scored case had Co.", "enthalpy_at_25_°C_eV": {"CCSD(T)": 3.92, "ωB97M-V": 3.04, "ωB97M(2)": 5.84}}}, "doses": [{"dose": "Ni(PF3)4", "sum": "3/2 NiAl(s) + Ni(PF3)4(g) → 1/2 Ni5Al3(s) + 4 PF3(g)", "steps": [{"step": "Ni(PF3)4(g) → Ni(PF3)4*", "rev-vdW-DF2": [-0.45, 0.0, 3.6, 3.1, 2.7], "r²SCAN+rVV10": [-0.52, 0.0, 3.6, 3.6, 3.3], "optB88-vdW": [-0.63, 0.0, 3.6, 3.6, 3.5], "RPBE": [0.18, 0.18, -3.0, -2.4, -2.0]}, {"step": "Ni(PF3)4* → Ni(PF3)3* + PF3*", "rev-vdW-DF2": [-1.19, 1.29, 0.2, 2.5, 4.2], "r²SCAN+rVV10": [-1.48, 1.52, -2.3, 0.5, 2.5], "optB88-vdW": [-1.08, 1.2, 1.1, 3.3, 4.9], "RPBE": [-0.23, 1.47, -1.8, 1.0, 2.9], "bonds_at_the_saddle": "Ni–P 3.19 Å", "log10_prefactor": 13.9}, {"step": "Ni(PF3)3* → Ni(PF3)2* + PF3*", "rev-vdW-DF2": [-0.34, 0.22, 10.2, 10.6, 10.9], "r²SCAN+rVV10": [-0.39, 0.21, 10.2, 10.6, 10.9], "optB88-vdW": [-0.29, 0.2, 10.3, 10.7, 11.0], "RPBE": [-0.38, 0.23, 10.1, 10.5, 10.8], "bonds_at_the_saddle": "Ni–P 3.38 Å", "log10_prefactor": 12.5}, {"step": "Ni(PF3)2* → Ni(PF3)* + PF3*", "rev-vdW-DF2": [0.34, 0.54, 6.8, 7.8, 8.5], "r²SCAN+rVV10": [0.35, 0.54, 6.8, 7.8, 8.5], "optB88-vdW": [0.37, 0.54, 6.8, 7.8, 8.5], "RPBE": [0.26, 0.56, 6.5, 7.6, 8.3], "bonds_at_the_saddle": "Ni–P 2.59 Å", "log10_prefactor": 12.5}, {"step": "Ni(PF3)* → Ni* + PF3*", "rev-vdW-DF2": [0.37, 0.79, 3.9, 5.4, 6.4], "r²SCAN+rVV10": [0.33, 0.71, 4.8, 6.1, 7.0], "optB88-vdW": [0.4, 0.85, 3.3, 4.9, 5.9], "RPBE": [0.5, 1.04, 1.3, 3.2, 4.5], "bonds_at_the_saddle": "Ni–F 2.41 Å", "log10_prefactor": 12.3}, {"step": "PF3* → PF3(g)", "times": "4", "rev-vdW-DF2": [1.03, 1.03, 6.4, 8.1, 9.3], "r²SCAN+rVV10": [1.39, 1.39, 2.6, 5.0, 6.6], "optB88-vdW": [1.01, 1.01, 6.6, 8.3, 9.4], "RPBE": [0.5, 0.5, 12.1, 12.8, 13.1], "log10_prefactor": 17.2}, {"step": "Ni* → Ni(s)", "reaction_energy_eV": {"rev-vdW-DF2": -0.96, "r²SCAN+rVV10": -1.2, "optB88-vdW": -0.92, "RPBE": -0.87}}, {"step": "5/2 NiAl(s) → 1/2 Ni5Al3(s) + Al*", "times": "3/5", "reaction_energy_eV": {"rev-vdW-DF2": 1.19, "r²SCAN+rVV10": 1.42, "optB88-vdW": 1.12, "RPBE": 1.33}}, {"step": "5/3 Ni(s) + Al* → 1/3 Ni5Al3(s)", "times": "3/5", "reaction_energy_eV": {"rev-vdW-DF2": -1.7, "r²SCAN+rVV10": -1.75, "optB88-vdW": -1.65, "RPBE": -1.79}}]}, {"dose": "AlI3", "sum": "1/2 Ni5Al3(s) + 1/2 [AlI3]2(g) → 5/2 NiAl(s) + 3 I*", "steps": [{"step": "[AlI3]2(g) → 2 AlI3*", "times": "1/2", "rev-vdW-DF2": [-3.11, 0.0, 3.1, 1.4, 0.2], "r²SCAN+rVV10": [-3.3, 0.0, 4.0, 2.5, 1.1], "optB88-vdW": [-3.09, 0.0, 3.4, 1.7, 0.4], "RPBE": [-1.04, 0.0, -0.9, -1.9, -2.6]}, {"step": "AlI3* → AlI2* + I*, with no saddle by assumption", "note": "Many starts of AlI3* fell apart as they relaxed on the learned potential PET-MAD, so the simulation lets it split and rejoin with no saddle, beside any path that has one. DFT didn't test that.", "reaction_energy_eV": {"rev-vdW-DF2": -0.26, "r²SCAN+rVV10": -0.41, "optB88-vdW": -0.18, "RPBE": -0.27}}, {"step": "AlI2* → AlI* + I*", "rev-vdW-DF2": [-0.11, 0.09, 11.2, 11.4, 11.5], "r²SCAN+rVV10": [-0.24, 0.07, 11.5, 11.6, 11.7], "optB88-vdW": [-0.03, 0.12, 10.9, 11.1, 11.3], "RPBE": [-0.08, 0.12, 11.0, 11.2, 11.3], "bonds_at_the_saddle": "Al–I 2.90 Å", "log10_prefactor": 12.2}, {"step": "AlI* → Al* + I*", "rev-vdW-DF2": [0.5, 0.65, 5.7, 6.9, 7.7], "r²SCAN+rVV10": [0.57, 0.8, 4.0, 5.5, 6.5], "optB88-vdW": [0.56, 0.68, 5.4, 6.6, 7.5], "RPBE": [0.87, 0.96, 2.3, 4.1, 5.3], "bonds_at_the_saddle": "Al–I 2.98 Å", "log10_prefactor": 12.6}, {"step": "1/2 Ni5Al3(s) + Al* → 5/2 NiAl(s)", "reaction_energy_eV": {"rev-vdW-DF2": -1.19, "r²SCAN+rVV10": -1.42, "optB88-vdW": -1.12, "RPBE": -1.33}}]}, {"dose": "H2", "sum": "3/2 H2(g) + 3 I* → 3 HI(g)", "steps": [{"step": "H2(g) → H2*", "times": "3/2", "rev-vdW-DF2": [-0.04, 0.0, 5.8, 5.7, 5.7], "r²SCAN+rVV10": [-0.04, 0.0, 5.8, 5.7, 5.7], "optB88-vdW": [-0.05, 0.0, 5.8, 5.7, 5.7], "RPBE": [0.01, 0.01, 5.8, 5.7, 5.7]}, {"step": "H2* → 2 H*", "times": "3/2", "note": "Its top is the highest of several saddles.", "rev-vdW-DF2": [-0.57, 0.21, 8.8, 9.0, 9.2], "r²SCAN+rVV10": [-0.86, 0.01, 10.9, 10.8, 10.7], "optB88-vdW": [-0.44, 0.33, 7.5, 8.0, 8.3], "RPBE": [-0.36, 0.38, 6.9, 7.5, 7.9], "bonds_at_the_saddle": "H–H 1.26 Å", "log10_prefactor": 10.9}, {"step": "H* + I* → HI*", "times": "3", "note": "Its lowest proposed path had no saddle. Any further barrier is the height of a pose on that path over the lowest one.", "rev-vdW-DF2": [1.55, 1.55, -2.6, 0.3, 2.3], "r²SCAN+rVV10": [1.88, 1.88, -6.0, -2.6, -0.1], "optB88-vdW": [1.45, 1.45, -1.5, 1.2, 3.0], "RPBE": [1.32, 1.35, -0.4, 2.1, 3.8], "log10_prefactor": 13.9}, {"step": "HI* → HI(g)", "times": "3", "rev-vdW-DF2": [0.36, 0.36, 10.2, 10.8, 11.2], "r²SCAN+rVV10": [0.37, 0.37, 10.1, 10.7, 11.1], "optB88-vdW": [0.4, 0.4, 9.8, 10.5, 10.9], "RPBE": [-0.03, 0.0, 13.0, 13.1, 13.1], "log10_prefactor": 14.0}]}]}, "competing_reactions": {"fastest_steps_of_each_reactant_and_ligand": {"Ni(PF3)4*": [{"step": "Ni(PF3)4* → Ni(PF3)4(g)", "rev-vdW-DF2": [0.45, 0.45, 12.9, 13.1, 13.1], "r²SCAN+rVV10": [0.52, 0.52, 12.1, 12.9, 13.1], "optB88-vdW": [0.63, 0.63, 10.9, 11.9, 12.6], "RPBE": [-0.18, 0.0, 13.0, 13.1, 13.1], "log10_prefactor": 17.0}, {"step": "Ni(PF3)4* → Ni(PF3)3* + PF3*", "values": "as above"}], "AlI3*": [{"step": "AlI3* → AlI2* + I*", "rev-vdW-DF2": [-0.26, 0.0, 13.0, 13.1, 13.1], "r²SCAN+rVV10": [-0.41, 0.0, 13.0, 13.1, 13.1], "optB88-vdW": [-0.18, 0.0, 12.9, 12.8, 12.7], "RPBE": [-0.27, 0.0, 13.0, 13.1, 13.0], "bonds_at_the_saddle": "Al–I 4.35 Å", "log10_prefactor": 13.1}, {"step": "AlI3* → AlI3(g)", "rev-vdW-DF2": [2.06, 2.06, -4.2, -0.6, 1.9], "r²SCAN+rVV10": [2.22, 2.22, -5.9, -2.0, 0.7], "optB88-vdW": [2.06, 2.06, -4.2, -0.6, 1.9], "RPBE": [0.83, 0.83, 8.9, 10.2, 11.1], "log10_prefactor": 17.5}], "H2*": [{"step": "H2* → H2(g)", "rev-vdW-DF2": [0.04, 0.04, 11.8, 11.7, 11.6], "r²SCAN+rVV10": [0.04, 0.04, 11.8, 11.7, 11.6], "optB88-vdW": [0.05, 0.05, 11.6, 11.6, 11.5], "RPBE": [-0.01, 0.0, 12.3, 12.1, 11.9], "log10_prefactor": 12.0}, {"step": "H2* → 2 H*", "values": "as above"}], "PF3*": [{"step": "PF3* → PF3(g)", "values": "as above"}, {"step": "PF3* → PF2* + F*", "rev-vdW-DF2": [-0.15, 0.68, 6.3, 7.6, 8.4], "r²SCAN+rVV10": [-0.08, 0.84, 4.6, 6.2, 7.2], "optB88-vdW": [-0.19, 0.62, 6.9, 8.1, 8.8], "RPBE": [-0.08, 0.8, 5.1, 6.5, 7.5], "bonds_at_the_saddle": "P–F 2.39 Å", "log10_prefactor": 13.5}]}, "the_precursor_alone": {"about": "One dose and purge of the precursor on the clean face at 400 °C, in rev-vdW-DF2's simulation.", "gases_given_off_less_taken_up_per_nm2": {}, "left_on_each_nm2": {}}, "by_thermodynamics": {"about": "Each reactant's most favourable overall reaction by itself or with the film, whatever its rate, among the calculated solids and this network's gases, by rev-vdW-DF2's free energy at 300 °C.", "Ni(PF3)4": {"reaction": "5 NiAl(s) + Ni(PF3)4(g) → 4 AlF3(s) + 3 Ni2P(s) + AlP(s)", "electronic energy, and free energy at 200, 300 and 400 °C with each gas at 1 bar, in eV": {"rev-vdW-DF2": [-18.67, -17.05, -16.72, -16.39], "r²SCAN+rVV10": [-20.41, -18.78, -18.45, -18.12], "optB88-vdW": [-20.08, -18.45, -18.12, -17.79], "RPBE": [-14.41, -12.79, -12.46, -12.13]}, "agreement": "The functionals agree on the sign at 300 °C, where they differ by up to 5.99 eV, or 36% of its mean size."}, "AlI3": "none", "H2": "none"}, "decomposition_in_the_gas": {"method": "Single points in Gaussian bases in our DFT code, on PBE0-D3(BJ) structures, for the single steps that a search with the learned potential OrbMol-v2 found likeliest. Saddles have transition-state theory's rates, and bonds that break without one a ceiling, from rejoining at every collision. The rates are for 10 Pa of the vapour in 100 Pa of N2, and are forward ones alone, so less is lost where the products rejoin. Surfaces, chains and routes of several steps aren't counted, and can be far faster. Against 5 measured rates of silanes' and aluminium alkyls' eliminations at high pressure, the rates were off by a mean factor of 18.1 in ωB97M-V, 19.8 in PBE0-D3(BJ) and 86.0 in r²SCAN-D4. As free-energy barriers, in ωB97M-V, 8 differences between them of over 0.2 eV (0.68 on average) were 29% off, and 100% had the right sign. So ωB97M-V missed our pass mark (tenfold, with differences under 50% off and 85% right in sign). No transition metal's rate was checked, nor the slowing at low pressure. These rates aren't in the simulation.", "Ni(PF3)4": {"fastest_at_400_°C": "Ni(PF3)4 → Ni(PF3)3 + PF3", "log10 of a ceiling on the calculated channels' forward rate per second at 200, 300 and 400 °C": {"ωB97M-V": [4.4, 6.3, 6.7], "PBE0-D3(BJ)": [3.4, 6.0, 6.6], "r²SCAN-D4": [0.8, 4.1, 6.1], "ωB97M(2)": [-0.8, 2.8, 5.3], "CCSD(T)": [2.4, 5.4, 6.5]}}, "AlI3": {"fastest_at_400_°C": "AlI3 → AlI2 + I", "log10 of a ceiling on the calculated channels' forward rate per second at 200, 300 and 400 °C": {"ωB97M-V": [-21.0, -15.3, -11.3], "PBE0-D3(BJ)": [-20.9, -15.2, -11.2], "r²SCAN-D4": [-20.4, -14.8, -10.9], "ωB97M(2)": [-22.0, -16.1, -12.0], "CCSD(T)": [-21.9, -16.1, -12.0]}, "notes_on_the_results": {"doubts": ["The splitting of Al2I6 isn't counted as decomposition. In ωB97M-V, 14.1% of the formula units in 10 Pa are single AlI3 at 100 °C, and 100% at 400 °C. The total lacks their reactions with each other, and the oligomers' own channels."]}}, "H2": {"fastest_at_400_°C": "H2 → 2 H", "log10 of a ceiling on the calculated channels' forward rate per second at 200, 300 and 400 °C": {"ωB97M-V": [-39.8, -31.6, -25.8], "PBE0-D3(BJ)": [-38.0, -30.1, -24.5], "r²SCAN-D4": [-39.4, -31.3, -25.6], "ωB97M(2)": [-39.8, -31.6, -25.8], "CCSD(T)": [-40.2, -31.9, -26.1]}}}}, "simulated_growth": {"about": "Simulated every 25 °C. Growth is the metal's atoms a nm² in the last cycle, and counts from 0.15. It's unlimited, as in chemical vapour deposition, if it's over 30 or if a dose of the precursor by itself still deposits over a quarter as much after 200 to 1,900 s of it, on the shared steps, which lack any traps or routes that this cycle's add. That deposit may then still be changing, by tenfold or more. What one reactant deposits otherwise is named at about that share, and etching is a net loss of the metal. Such rates assume an endless supply of gas. Self-limited growth needn't be saturated, since the cycle may clear the residues that stop a reactant by itself. A window is where growth is self-limited, the metal's share of the deposit is within 9 at.% of the film's, the precursor doesn't go on depositing with its residues, and no foreign solid is named. One is named only if it's favoured at the end of every dose (in unlimited growth, of the precursor's), among the elements and the incomplete set of compounds, nearly all binary, that were calculated. The face also has to hold over one atom a nm² of each of its foreign elements, even if only in whole ligands, so a solid may be favoured within a window too. Of several, the one that gains most for each of its atoms is named, though another may be more stable. All four functionals put every checked deposition from a halide, a carbonyl or RuO4 too far uphill, by about half of its enthalpy's mean size, so a lack of growth, or etching, may be false even where they agree.", "rev-vdW-DF2": {"outcomes": {"50 to 650 °C": "no growth of NiAl"}, "°C": [100, 150, 200, 250, 300, 350, 400], "Ni in a cycle": [0, 0, 0, 0, 0, 0, 0], "Al in a cycle": [0, 0, 0, 0, 0, 0, 0], "Ni from the precursor alone": [0, 0, 0, 0, 0, 0, 0], "at_400_°C_where_the_cycles_give_no_growth": {"left_on_each_nm2": {"I*": 1.7}, "most_limiting_step": "Ni(PF3)4* → Ni(PF3)3* + PF3*, in the dose and purge of Ni(PF3)4. Its barrier on the bare face is 1.29 eV. Made ten times faster both ways, it raises the growth a few cycles later from 1.9e-05 to 0.00019, the most of 17 tried that pile up no residue. Over the last 20 of 200 more cycles the mean growth is 0.00019 with that haste, and 1.9e-05 without."}}, "r²SCAN+rVV10": {"outcomes": {"50 to 650 °C": "no growth of NiAl"}, "°C": [100, 150, 200, 250, 300, 350, 400], "Ni in a cycle": [0, 0, 0, 0, 0, 0, 0], "Al in a cycle": [0, 0, 0, 0, 0, 0, 0.008], "Ni from the precursor alone": [0, 0, 0, 0, 0, 0, 0], "at_400_°C_where_the_cycles_give_no_growth": {"left_on_each_nm2": {"I*": 3.9, "Al*": 3.7, "AlI*": 0.23}, "most_limiting_step": "Ni(PF3)4* → Ni(PF3)3* + PF3*, in the dose and purge of Ni(PF3)4. Its barrier on the bare face is 1.52 eV. Made ten times faster both ways, it raises the growth a few cycles later from 1e-06 to 1.2e-05, the most of 18 tried that pile up no residue. Over the last 20 of 200 more cycles the mean growth is 1.2e-05 with that haste, and 1.3e-06 without."}}, "optB88-vdW": {"outcomes": {"50 to 600 °C": "no growth of NiAl", "625 to 650 °C": "etching; a dose converts or removes nearly all of the main solid within reach, so the amounts may depend on that assumed depth"}, "°C": [100, 150, 200, 250, 300, 350, 400], "Ni in a cycle": [0, 0, 0, 0, 0, 0, 0], "Al in a cycle": [0, 0, 0, 0, 0, 0, 0], "Ni from the precursor alone": [0, 0, 0, 0, 0, 0, 0], "at_400_°C_where_the_cycles_give_no_growth": {"left_on_each_nm2": {"I*": 1.3, "P*": 0.17}, "most_limiting_step": "None was confirmed. Making Ni(PF3)4* → Ni(PF3)3* + PF3* ten times faster both ways raises the growth a few cycles later from 0.002 to 0.019, the most of 17 tried that pile up no residue, but that gain fades. Over the last 20 of 200 more cycles the mean growth is 0.003 with that haste, and 0.0017 without. No other step was followed so long."}}, "RPBE": {"outcomes": {"50 to 450 °C": "no growth of NiAl", "475 to 525 °C": "etching", "550 to 650 °C": "etching; a dose converts or removes nearly all of the main solid within reach, so the amounts may depend on that assumed depth"}, "°C": [100, 150, 200, 250, 300, 350, 400], "Ni in a cycle": [0, 0, 0, 0, 0, 0, 0], "Al in a cycle": [0, 0, 0, 0, 0, 0, 0], "Ni from the precursor alone": [0, 0, 0, 0, 0, 0, 0], "at_400_°C_where_the_cycles_give_no_growth": {"left_on_each_nm2": {"Ni*": 0.072}}}, "rev-vdW-DF2, if every adsorbate crowds every other": {"50 to 650 °C": "no growth of NiAl"}, "rev-vdW-DF2, if a metal atom can join or leave the film with one halogen, as at a kink": {"50 to 650 °C": "no growth of NiAl"}}, "one_simulated_cycle": {"about": "Cycle 100 of rev-vdW-DF2's simulation at 400 °C, on each nm². Only the largest amounts are given.", "doses": [{"dose": "Ni(PF3)4", "gases_given_off_less_taken_up": {}, "left_after_its_purge": {"I*": 1.7}, "change_in_solids": {}}, {"dose": "AlI3", "gases_given_off_less_taken_up": {"AlI(g)": 1.9, "AlI3(g)": -1.9, "I2(g)": 0.57, "I(g)": 0.074}, "left_after_its_purge": {"I*": 4.3}, "change_in_solids": {}}, {"dose": "H2", "gases_given_off_less_taken_up": {"HI(g)": 2.6, "H2(g)": -1.3}, "left_after_its_purge": {"I*": 1.7}, "change_in_solids": {}}]}, "simulated_window_up_to_400_°C": {"rev-vdW-DF2": "none", "r²SCAN+rVV10": "none", "optB88-vdW": "none", "RPBE": "none", "agreement": "No functional has one.", "rev-vdW-DF2, if every adsorbate crowds every other": "none", "rev-vdW-DF2, if a metal atom can join or leave the film with one halogen, as at a kink": "none"}}